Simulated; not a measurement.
{"formula": "GeWO4", "space_group": "C2/c", "property": "relaxed structure and formation energy", "method": {"name": "r²SCAN+U (U = 3 eV on W)", "program": "dft", "known_error": "On oxides and halides with a U in our tests, it missed measured formation enthalpies by 0.03 eV per atom and volumes by 1% on average. Its competing phases and elements may have used any of our builds. Put on one zero, their energies agreed within 0.13 meV per atom in nine of ten, but about one magnetic run in fifty ended in another state."}, "notes": ["A learned potential took the relaxation's first steps, and DFT finished it. No distortion of lower symmetry was looked for, except any that an order of spins or orbitals brings, so the crystal may be unstable against one.", "The values with spin–orbit coupling rest on a further run, with no atom moved. All the others leave it out.", "The hull is built from a list of measured and predicted phases of these elements, in the same method. Most of those were relaxed by a learned potential and then loosely by DFT, which in a few left the potential's cell as it was.", "The energies of the metals with a U, and of O₂, F₂ and Cl₂, each have a shift that is fitted to measured formation enthalpies.", "A label such as O1 counts that element's sites, in the structure's order.", "The formation energy is relative to diamond Ge, W's fitted energy and O₂'s fitted energy.", "The formation energy isn't corrected for spin–orbit coupling.", "In our tests on oxides, the gap in r²SCAN with a U missed measured ones by 0.5 eV on average, and was about as often too wide as too narrow."], "values": {"formation_energy_eV_per_atom": -1.722, "energy_above_hull_meV_per_atom": 239, "band_gap_eV": 1.96, "gap_is_direct": false, "least_direct_gap_eV": 2.01, "density_g_per_cm3": 6.96, "volume_Å3_per_atom": 12.73, "magnetic_order": "none", "band_gap_with_spin_orbit_eV": 1.9, "least_direct_gap_with_spin_orbit_eV": 1.99, "dimensions_of_bonding": 3, "is_polar": false, "nearest_neighbours_Å": {"W–O": 1.78, "Ge–O": 2.17}, "neighbours": {"Ge": "6 O (2 at 2.17, 2 at 2.27 and 2 at 2.72 Å) [2 more O at 2.87 Å]", "W": "6 O (2 at 1.78, 2 at 1.92 and 2 at 2.16 Å) [WO₆ octahedron, uneven bonds, angles 72 to 105°]", "O1": "2 W at 1.92 and 2.16 Å and 1 Ge at 2.17 Å", "O2": "1 W at 1.78 Å and 2 Ge at 2.27 and 2.72 Å"}, "shortest_distances_of_other_pairs_Å": {"W–W": 3.31, "Ge–W": 3.52, "Ge–Ge": 3.84}, "lowest_mixture_of_other_formulas": [{"formula": "W17O47", "space_group": "P2/m", "share_of_atoms": 0.627, "formation_energy_eV_per_atom": -2.182, "structure_is_from": "the Materials Project"}, {"formula": "GeO2", "space_group": "P4_2/mnm", "share_of_atoms": 0.309, "formation_energy_eV_per_atom": -1.917, "structure_is_from": "the Materials Project"}, {"formula": "Ge", "share_of_atoms": 0.064}], "energy_above_that_mixture_meV_per_atom": 239}, "structure": {"cell": {"a": 11.305, "b": 5.8, "c": 5.032, "beta": 112.15}, "sites": [["Ge", "4c", 0.25, 0.25, 0], ["W", "4e", 0, 0.1855, 0.25], ["O", "8f", 0.0994, 0.0929, 0.6368], ["O", "8f", 0.1183, 0.3739, 0.2176]], "relaxed_in": "r²SCAN+U (U = 3 eV on W)", "before_relaxation": {"source": "a calculated one from the Open Quantum Materials Database", "space_group": "C2/c", "cell": {"a": 11.286, "b": 5.676, "c": 5.062, "beta": 112.65}, "sites": [["Ge", "4c", 0.25, 0.25, 0], ["W", "4e", 0, 0.1907, 0.25], ["O", "8f", 0.1001, 0.0935, 0.6386], ["O", "8f", 0.1219, 0.3848, 0.2253]]}}, "notes_on_the_results": {"notes": ["Through its 6 O, Ge shares corners with 4 Ge (Ge–O–Ge 100°) and 8 W. Through its 6 O, W shares edges with 2 W, and corners with 8 Ge.", "Another structure of this formula, one from the Materials Project in space group Pnna, lies 159 meV per atom below the crystal. That structure has a formation energy of −1.880 eV per atom and 13.1 Å³ per atom, and is listed with 24 atoms in its primitive cell. On its own mesh of k-points, that structure's gap is 1.7 eV in r²SCAN+U.", "No moments survive from a start with parallel spins.", "Occupations of the d shells' natural orbitals, out of 1 for each spin, with U = 3 eV on W: W, 0.39, 0.38, 0.35, 0.34 × 2 in both spins.", "The band gap is indirect, from the zone-boundary point k = (1, 0, 0) to a point near k = (0.25, 0.42, −0.04). The least direct gap lies at the zone-boundary point k = (1, 0, 0). Here k is in the reciprocal axes of the conventional cell."]}, "run_times": {"relaxation_and_ground_state": ["The learned potential PET-MAD, first guess at the structure, which DFT may not use (12 atoms): 15 s on 4 vCPUs (AMD EPYC).", "r²SCAN+U single point, 3 runs (12 atoms): from 8 s (48 k-points) to 17 s (256 k-points) on 4 vCPUs (AMD EPYC), summing to 36 s.", "r²SCAN+U relaxation (12 atoms, 60 k-points, 7 steps): 18 s on 4 vCPUs (AMD EPYC).", "r²SCAN+U single point with band energies, 2 runs (12 atoms, 256 k-points): 11 s (bands at 112 k-points) and 11 s (bands at 38 k-points) on 16 vCPUs (AMD EPYC).", "r²SCAN+U single point with band energies (12 atoms, 256 k-points, bands at 17 k-points): 16 s on 4 vCPUs (AMD EPYC).", "r²SCAN+U+SOC single point with band energies (12 atoms, 48 k-points, bands at 10 k-points): 9 s on 16 vCPUs (AMD EPYC).", "Together these used 14 vCPU-minutes."]}}